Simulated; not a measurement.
{"formula": "MoS2", "space_group": "P-6m2", "property": "orbital make-up of the electronic states", "method": {"name": "r²SCAN+rVV10, with Löwdin's projections of the states", "program": "our DFT code", "known_error": "In our tests on 61 crystals, our DFT code and VASP agreed within 0.05 eV on a centre and 1 point on a share nine times in ten, but another choice of orbitals often changes a share by 10 to 60% of itself, and typically moves a centre by 0.1 eV, or by 0.3 for an early metal's d and 0.7 for a metal's p."}, "notes": ["Our DFT code projects the states on free atoms' orbitals, made orthogonal by Löwdin's method, and our own script averages over energy, so counts and shares are approximate.", "A shell's centre is the mean energy of the middle 80% of its filled states, over all its element's atoms, and its marks are the means around their 10% and 90% points. Its count includes its share of the bonds, so a formally empty shell has one too.", "Energies are from the valence-band top, and states are counted down to −17 eV. A shell may have gaps between its marks, so its centre is a mean and needn't be a level. Weight in a distant band can pull a mark far out, and the centre too.", "The shares of the highest filled and the lowest empty state are means over any states that are degenerate with them. Those within 0.3 eV can differ, since a flatter band nearby can outweigh that state.", "The rest of the states lies in shells that aren't named, such as most elements' outer s, or in no orbital, as between the atoms. Most metals' empty p shells aren't projected on, so their neighbours' counts and shares take in part of that weight.", "The remaining notes are on the crystal's structure and ground state.", "The gap in r²SCAN+rVV10 is typically 20 to 30% too narrow, by our tests."], "structure": {"cell": {"a": 3.171, "c": 6.81}, "sites": [["Mo", "1a", 0, 0, 0], ["S", "2h", "1/3", "2/3", 0.2285]], "relaxed_in": "r²SCAN+rVV10", "starting_structure": "a calculated one from the Alexandria database"}, "values": {"filled_shells": {"Mo 4d": {"electrons_per_atom": 5.1, "centre_eV": -3.44, "lower_mark_eV": null, "upper_mark_eV": -0.9}, "S 3p": {"electrons_per_atom": 4.3, "centre_eV": -3.64, "lower_mark_eV": -5.9, "upper_mark_eV": -1.5}}, "shares_within_0.3_eV_of_the_valence_band_top_percent": {"Mo 4d": 60, "S 3p": 35, "the rest": 5}, "shares_within_0.3_eV_of_the_conduction_band_bottom_percent": {"Mo 4d": 64, "S 3p": 29, "the rest": 7}, "shares_of_the_highest_filled_state_percent": {"Mo 4d": 60, "S 3p": 35, "the rest": 4}, "shares_of_the_lowest_empty_state_percent": {"Mo 4d": 80, "S 3p": 13, "the rest": 7}}, "ground_state": {"method": "r²SCAN+rVV10", "program": "our DFT code", "energy_above_hull_meV_per_atom": 25, "magnetic_order": "none"}, "notes_on_the_results": {"notes": ["Part of Mo 4d lies far down, among the s bands, which pull its lower mark down to −8.6 eV, so that isn't given as a value.", "The remaining notes are on the crystal's structure and ground state.", "The crystal lies 25 meV per atom above another structure of this formula, a measured one (COD 1531960) in space group P6_3/mmc."]}, "run_times": {"this_property": ["Our DFT code, r²SCAN+rVV10 single point with density of states (3 atoms, 324 k-points, 3,200-point k-mesh for the density of states): 10 s on 4 vCPUs (AMD EPYC)."]}}